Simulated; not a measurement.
{"formula": "PbBrF", "space_group": "P4/nmm", "property": "relaxed structure and formation energy", "method": {"name": "r²SCAN", "program": "dft", "known_error": "On oxides and halides in our tests, it missed measured formation enthalpies by 0.07 eV per atom and volumes by 1% on average. Its competing phases and elements may have used any of our builds. Put on one zero, their energies agreed within 0.13 meV per atom in nine of ten, but about one magnetic run in fifty ended in another state."}, "notes": ["A learned potential took the relaxation's first steps, and DFT finished it. No distortion of lower symmetry was looked for, except any that an order of spins or orbitals brings, so the crystal may be unstable against one.", "The values with spin–orbit coupling rest on a further run, with no atom moved. All the others leave it out. In our tests on four compounds of Pb, formation energies lay 0.12 eV per atom below measured enthalpies on average without the coupling, and 0.03 below with it.", "The hull is built from a list of measured and predicted phases of these elements, in the same method. Most of those were relaxed by a learned potential and then loosely by DFT, which in a few left the potential's cell as it was.", "Without spin–orbit coupling, which lowers free atoms of Tl, Pb, Bi and Po, the cohesive energy is too high.", "The formation energy is relative to fcc Pb, solid Br₂ and F₂ molecules.", "Our list of phases has no other structure of this formula, so none was compared.", "Without spin–orbit coupling, the gap in r²SCAN of a halide of Tl or Pb is typically about 10% too narrow.", "With spin–orbit coupling a gap in r²SCAN is usually too narrow, so it needn't be nearer the real one than the gap without."], "structure": {"origin_choice": 2, "cell": {"a": 4.177, "c": 7.746}, "sites": [["Pb", "2c", 0.25, 0.25, 0.1886], ["Br", "2c", 0.25, 0.25, 0.6535], ["F", "2a", 0.75, 0.25, 0]], "relaxed_in": "r²SCAN", "before_relaxation": {"source": "a measured one from the Crystallography Open Database", "space_group": "P4/nmm", "origin_choice": 2, "cell": {"a": 4.18, "c": 7.59}, "sites": [["Pb", "2c", 0.25, 0.25, 0.195], ["Br", "2c", 0.25, 0.25, 0.65], ["F", "2a", 0.75, 0.25, 0]]}}, "values": {"formation_energy_eV_per_atom": -1.86, "energy_above_hull_meV_per_atom": 0, "cohesive_energy_eV_per_atom": 3.54, "band_gap_eV": 2.97, "gap_is_direct": true, "least_direct_gap_eV": 2.97, "density_g_per_cm3": 7.52, "volume_Å3_per_atom": 22.53, "magnetic_order": "none", "formation_energy_with_spin_orbit_eV_per_atom": -1.742, "band_gap_with_spin_orbit_eV": 2.64, "least_direct_gap_with_spin_orbit_eV": 2.64, "dimensions_of_bonding": 3, "is_polar": false, "nearest_neighbours_Å": {"Pb–F": 2.55, "Pb–Br": 3.2}, "neighbours": {"Pb": "4 F at 2.55 Å and 5 Br (4 at 3.20 and 1 at 3.60 Å) [1 more Br at 4.15 Å]", "Br": "5 Pb (4 at 3.20 and 1 at 3.60 Å)", "F": "4 Pb at 2.55 Å"}, "lowest_mixture_of_other_formulas": [{"formula": "Pb7Br2F12", "space_group": "P-6", "share_of_atoms": 0.583, "formation_energy_eV_per_atom": -2.366, "structure_is_from": "the Materials Project"}, {"formula": "PbBr2", "space_group": "C2/c", "share_of_atoms": 0.417, "formation_energy_eV_per_atom": -1.07, "structure_is_from": "our own calculations"}], "energy_above_that_mixture_meV_per_atom": -34}, "measured": ["Measured at an unlisted temperature: a = 4.180 Å and c = 7.590 Å (Bannister, Mineralogical Magazine and Journal of the Mineralogical Society, 1935; COD 9011785). Cells that old were often given in kX units, and so may be 0.2% too short. The relaxed volume is 1.9% larger. In the measured cell, the relaxed fractional coordinates put every atom within 0.05 Å of its measured place.", "Measured: volume 22.10 Å³/atom (diffraction)."], "notes_on_the_results": {"notes": ["Through its 5 Br and 4 F, Pb shares faces with 4 Pb, edges with 8 Pb, and corners with 4 Pb.", "The strongest bonds, judged by their lengths, form a three-dimensional network, which would be layers without the Pb–Br bonds of 3.60 Å or more.", "The PbBr₂ in the mixture lies 8 meV per atom below a measured form, which is in space group Pnma (COD 9009196).", "The relaxed crystal is itself among the listed phases, one from the Materials Project, and the Materials Project or the COD lists a sample in its space group.", "No moments survive from a start with parallel spins.", "The band gap is direct, at Z."]}, "run_times": {"relaxation_and_ground_state": ["r²SCAN single point, 2 runs (6 atoms): 4 s (75 k-points) and 8 s (64 k-points, spin-polarised) on 4 vCPUs (AMD EPYC).", "r²SCAN relaxation, 2 runs (6 atoms): 7 s (294 k-points, 3 steps) and 8 s (64 k-points, 6 steps) on 4 vCPUs (AMD EPYC).", "r²SCAN single point with band energies, 2 runs (6 atoms, 64 k-points): 5 s (bands at 65 k-points) and 5 s (bands at 21 k-points) on 4 vCPUs (AMD EPYC).", "r²SCAN+SOC single point with band energies (6 atoms, 75 k-points, bands at 11 k-points): 9 s on 4 vCPUs (AMD EPYC).", "r²SCAN+SOC single point with band energies (6 atoms, 75 k-points, with a search for the band edges over many further k-points): 6 s on 16 vCPUs (AMD EPYC).", "Together these used 4.7 vCPU-minutes."]}}